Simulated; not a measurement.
{"formula": "C17H11IN6", "space_group": "Cc", "property": "relaxed structure and formation energy", "method": {"name": "r²SCAN+rVV10", "program": "dft", "known_error": "On molecular and organic crystals with hydrogen in our tests, none with a Hubbard U, it put 14 formation energies 0.1 eV per atom below their measured enthalpies, and made volumes 5% too small, on average. Its competing phases and elements may have used any of our builds. Put on one zero, their energies agreed within 0.13 meV per atom in nine of ten, but about one magnetic run in fifty ended in another state."}, "notes": ["The values with spin–orbit coupling rest on a further run, with no atom moved. All the others leave it out.", "The hull is built from a list of measured and predicted phases of these elements, in the same method. Most of those were relaxed by a learned potential and then loosely by DFT, which in a few left the potential's cell as it was.", "The formation energy leaves out zero-point energy, which matters with so much hydrogen.", "The cohesive energy is relative to free atoms, and not to free molecules.", "An organic compound can lie far above the hull and still keep, since its bonds change only over high barriers.", "The groups are judged by their atoms' distances, and leave out bonds to metals.", "A label such as C1 counts that element's sites, in the structure's order.", "The formation energy is relative to graphite, H₂ molecules, N₂ molecules and solid I₂.", "Our list of phases has no other structure of this formula, so none was compared.", "With spin–orbit coupling a gap in r²SCAN+rVV10 is usually too narrow, so it needn't be nearer the real one than the gap without."], "caution": "Some of these results are doubtful; see the notes after them.", "values": {"formation_energy_eV_per_atom": 0.115, "energy_above_hull_meV_per_atom": 308, "cohesive_energy_eV_per_atom": 5.23, "band_gap_eV": 1.49, "gap_is_direct": false, "least_direct_gap_eV": 1.51, "density_g_per_cm3": 1.66, "volume_Å3_per_atom": 12.16, "magnetic_order": "none", "formation_energy_with_spin_orbit_eV_per_atom": 0.116, "band_gap_with_spin_orbit_eV": 1.29, "least_direct_gap_with_spin_orbit_eV": 1.31, "covalent_groups_of_non_metals_per_formula_unit": {"C17H11N6": 1}, "dimensions_of_bonding": 0, "is_polar": true, "nearest_neighbours_Å": {"C–H": 1.08, "C–N": 1.16, "H–I": 2.98}, "neighbours": {"C1, C4, C6, C11, C13 and C17": "1 H at 1.08 to 1.09 Å and 2 C at 1.38 to 1.40 Å (C–C–C 118 to 119°)", "C2, C10, C12, C14, C15 and C16": "1 N at 1.32 to 1.35 Å and 2 C at 1.38 to 1.48 Å", "C3 and C7": "1 H at 1.08 Å, 1 N at 1.33 to 1.35 Å and 1 C at 1.38 to 1.39 Å (N–C–C 121 to 123°)", "C5": "3 H (1 at 1.08 and 2 at 1.09 Å) and 1 N at 1.47 Å", "C8 and C9": "1 N at 1.16 Å and 1 C at 1.43 Å (N–C–C 177 to 178°)", "H1, H2, H3, H4, H5, H6, H7, H8, H9, H10 and H11": "1 C at 1.08 to 1.09 Å", "N1": "3 C (2 at 1.35 and 1 at 1.47 Å)", "N2, N5 and N6": "2 C at 1.32 to 1.34 Å (117 to 118° apart)", "N3 and N4": "1 C at 1.16 Å", "I": "4 H (1 at 2.98, 1 at 3.02 and 2 at 3.07 Å)"}, "lowest_mixture_of_other_formulas": [{"formula": "C", "share_of_atoms": 0.429}, {"formula": "C3H6N6", "space_group": "P2_1/c", "share_of_atoms": 0.286, "formation_energy_eV_per_atom": -0.23}, {"formula": "NH4I", "space_group": "P4/nmm", "share_of_atoms": 0.171, "formation_energy_eV_per_atom": -0.499, "structure_is_from": "the Materials Project"}, {"formula": "NH3", "space_group": "P2_13", "share_of_atoms": 0.114, "formation_energy_eV_per_atom": -0.365, "structure_is_from": "the Materials Project"}], "energy_above_that_mixture_meV_per_atom": 308}, "structure": {"cell": {"a": 13.326, "b": 12.874, "c": 10.821, "beta": 113.48}, "sites": [["C", "4a", 0, -0.0092, 0], ["C", "4a", 0.0058, 0.0963, 0.9742], ["C", "4a", 0.0253, 0.3964, 0.7212], ["C", "4a", 0.0572, 0.0784, 0.4541], ["C", "4a", 0.105, 0.3916, 0.9667], ["C", "4a", 0.1176, 0.0403, 0.3848], ["C", "4a", 0.1193, 0.0664, 0.8654], ["C", "4a", 0.3113, 0.3097, 0.7431], ["C", "4a", 0.3363, 0.0944, 0.6908], ["C", "4a", 0.3654, 0.1749, 0.6209], ["C", "4a", 0.3538, 0.2255, 0.2117], ["C", "4a", 0.362, 0.2801, 0.6546], ["C", "4a", 0.3599, 0.1935, 0.0925], ["C", "4a", 0.4259, 0.2243, 0.4618], ["C", "4a", 0.4346, 0.196, 0.3334], ["C", "4a", 0.446, 0.326, 0.517], ["C", "4a", 0.4471, 0.1321, 0.0974], ["H", "4a", 0.0548, 0.1614, 0.4701], ["H", "4a", 0.071, 0.4368, 0.0258], ["H", "4a", 0.0948, 0.445, 0.734], ["H", "4a", 0.1675, 0.4357, 0.9495], ["H", "4a", 0.1623, 0.0923, 0.3463], ["H", "4a", 0.1664, 0.0985, 0.8126], ["H", "4a", 0.1373, 0.3187, 1.0188], ["H", "4a", 0.2868, 0.2723, 0.214], ["H", "4a", 0.2973, 0.2167, -0.0032], ["H", "4a", 0.4503, 0.4652, 0.0527], ["H", "4a", 0.4554, 0.1061, 0.0068], ["N", "4a", 0.0178, 0.3653, 0.8361], ["N", "4a", 0.0651, 0.1338, 0.909], ["N", "4a", 0.2693, 0.3295, 0.8152], ["N", "4a", 0.3112, 0.0315, 0.7492], ["N", "4a", 0.3915, 0.1491, 0.5184], ["N", "4a", 0.4073, 0.3533, 0.608], ["I", "4a", 0.1343, 0.3398, 0.3439]], "relaxed_in": "r²SCAN+rVV10", "before_relaxation": {"source": "a measured one from the Crystallography Open Database", "space_group": "Cc", "cell": {"a": 13.489, "b": 13.181, "c": 11.005, "beta": 112.48}, "sites": [["C", "4a", 0, 0.0035, 0], ["C", "4a", 0.0088, 0.1032, 0.978], ["C", "4a", 0.0402, 0.3969, 0.7387], ["C", "4a", 0.0581, 0.0678, 0.4553], ["C", "4a", 0.1147, 0.3928, 0.9776], ["C", "4a", 0.1197, 0.0352, 0.3893], ["C", "4a", 0.1244, 0.0712, 0.874], ["C", "4a", 0.3248, 0.3055, 0.7542], ["C", "4a", 0.3379, 0.0942, 0.694], ["C", "4a", 0.3689, 0.173, 0.6249], ["C", "4a", 0.3699, 0.2196, 0.2289], ["C", "4a", 0.3711, 0.2756, 0.6615], ["C", "4a", 0.3804, 0.1891, 0.1133], ["C", "4a", 0.4353, 0.2206, 0.4707], ["C", "4a", 0.4461, 0.1914, 0.3483], ["C", "4a", 0.4513, 0.3178, 0.5231], ["C", "4a", 0.4683, 0.1316, 0.1201], ["H", "4a", 0.0541, 0.1367, 0.4711], ["H", "4a", 0.0962, 0.3671, 0.0479], ["H", "4a", 0.098, 0.4375, 0.7437], ["H", "4a", 0.1226, 0.4652, 0.9853], ["H", "4a", 0.1563, 0.0802, 0.3563], ["H", "4a", 0.167, 0.0959, 0.8312], ["H", "4a", 0.181, 0.3629, 0.9825], ["H", "4a", 0.3116, 0.259, 0.2253], ["H", "4a", 0.3288, 0.2072, 0.0321], ["H", "4a", 0.4568, 0.4816, 0.0435], ["H", "4a", 0.4776, 0.1128, 0.0436], ["N", "4a", 0.0293, 0.3671, 0.8508], ["N", "4a", 0.0714, 0.1378, 0.9177], ["N", "4a", 0.2895, 0.323, 0.8309], ["N", "4a", 0.3131, 0.0358, 0.7505], ["N", "4a", 0.3982, 0.1461, 0.5267], ["N", "4a", 0.4137, 0.3478, 0.6138], ["I", "4a", 0.1425, 0.3338, 0.3533]]}}, "measured": ["The calculation began from the structure of COD 4310222 (Inorganic Chemistry, 2005, doi:10.1021/ic051084l)."], "notes_on_the_results": {"notes": ["DFT reaches this structure both by itself and after a learned potential has taken the relaxation's first steps. No distortion of lower symmetry was looked for, except any that an order of spins or orbitals brings, so the crystal may be unstable against one.", "Its volume ends 6% smaller than in the measured structure from which it began. The calculation leaves out thermal and zero-point expansion.", "The strongest bonds, judged by their lengths, form separate C₁₇H₁₁N₆ groups and single I atoms, and the shortest contact between those is H–H at 2.33 Å. That joins two of one kind of part, and not parts of different kinds. Between atoms other than H it is C–N at 3.12 Å.", "No moments survive from a start with parallel spins.", "The band gap is indirect, from Γ to the zone-boundary point k = (0, 1, 0). The least direct gap lies at the zone-boundary point k = (0, 1, 0). Here k is in the reciprocal axes of the conventional cell.", "In our tests on crystals of molecules, so narrow a gap in r²SCAN+rVV10 was typically 25 to 40% narrower than HSE06's, which may itself be too narrow."]}, "run_times": {"relaxation_and_ground_state": ["The learned potential PET-MAD, first guess at the structure, which DFT may not use (70 atoms): 60 s on 4 vCPUs (AMD EPYC).", "r²SCAN+rVV10 single point, 3 runs (70 atoms): from 10 s (9 k-points) to 41 s (12 k-points, spin-polarised) on 16 vCPUs, summing to 72 s.", "r²SCAN+rVV10 relaxation, 3 runs (70 atoms): from 47 s (45 k-points, 2 steps) to 2.8 min (9 k-points, 20 steps) on 16 vCPUs (Intel Xeon), summing to 5.9 min.", "r²SCAN+rVV10 single point with band energies, 2 runs (70 atoms, 12 k-points): 13 s (bands at 10 k-points) and 76 s (bands at 54 k-points) on 16 vCPUs.", "r²SCAN+rVV10+SOC single point with band energies, 2 runs (70 atoms, 9 k-points): 47 s (bands at 10 k-points) and 99 s (with a search for the band edges over many further k-points) on 16 vCPUs (Intel Xeon).", "Together these used 3.0 vCPU-hours."]}}